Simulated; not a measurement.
{"formula": "Zn2RhO4", "space_group": "P4_122", "property": "electric field gradients and quadrupole couplings", "method": {"name": "r²SCAN", "program": "dft", "known_error": "In our tests on 74 crystals, none a known magnet or with a U, 83 quadrupole couplings lay typically 10% from the measured ones, but small ones can be far off, and in four salts with nearly degenerate d orbitals Fe's Mössbauer splittings were mostly 1.6 to 3 times too large."}, "notes": ["The gradients are for atoms at rest. Vzz is the tensor's principal value of largest size. A coupling is the size of eQVzz/h, for the isotope's tabulated quadrupole moment Q (Stone, IAEA, INDC(NDS)-0833, 2021). A site's number counts its element's sites in the structure's order.", "The gradients are those of the magnetic state, whose order, uneven filling of the orbitals or slight distortion can give a site a gradient or an asymmetry that the structure's symmetry forbids. Where it makes a site's atoms differ, the largest is given. An NQR line leaves out the hyperfine field of that order, which would split it.", "The remaining notes are on the crystal's structure and ground state.", "Without a U, r²SCAN can turn an insulating oxide or halide with moments into a metal.", "r²SCAN can give a metal moments that are too large, or that the real one lacks, and can choose the wrong order."], "caution": "Some of these results are doubtful; see the notes after them.", "values": {"sites": {"Zn1": {"Vzz_1e21_V_per_m2": 1.14, "asymmetry": 0.44, "Vzz_axis": "at right angles to c", "isotope": "67Zn", "quadrupole_coupling_size_MHz": 3.38, "highest_NQR_line_MHz": 0.978}, "Zn2": {"Vzz_1e21_V_per_m2": -1.69, "asymmetry": 0.75, "Vzz_axis": "at 34° to its shortest bond (to O)", "isotope": "67Zn", "quadrupole_coupling_size_MHz": 4.98, "highest_NQR_line_MHz": 1.37}, "Rh": {"Vzz_1e21_V_per_m2": -14.2, "asymmetry": 0.12}, "O1": {"Vzz_1e21_V_per_m2": 5.92, "asymmetry": 0.35, "isotope": "17O", "quadrupole_coupling_size_MHz": 3.66, "highest_NQR_line_MHz": 1.07}, "O2": {"Vzz_1e21_V_per_m2": -5.52, "asymmetry": 0.13, "isotope": "17O", "quadrupole_coupling_size_MHz": 3.42, "highest_NQR_line_MHz": 1.02}}}, "structure": {"cell": {"a": 5.989, "c": 8.5}, "sites": [["Zn", "4a", 0, 0.2396, 0], ["Zn", "4c", 0.2519, 0.2519, 0.375], ["Rh", "4b", 0.5, 0.2471, 0], ["O", "8d", 0.0164, 0.2633, 0.7575], ["O", "8d", 0.2615, 0.4808, 0.9875]], "relaxed_in": "r²SCAN", "starting_structure": "a calculated one from the Alexandria database"}, "ground_state": {"method": "r²SCAN", "program": "dft", "energy_above_hull_meV_per_atom": 55, "magnetic_order": "ferromagnetic", "kind_of_order_is_decided_in_this_method": false}, "notes_on_the_results": {"notes": ["At Rh, O1 and O2, a coarser mesh of k-points may change the gradient by up to a quarter, or by 0.04 × 10²¹ V/m² where it is small.", "The remaining notes are on the crystal's structure and ground state.", "The magnetic order is undecided, since the lowest states are too close to rank with confidence.", "The gap depends on the order: in r²SCAN and on the same k-points, another state, with opposed spins and no net moment, has a gap of 0.34 eV.", "The ground state leaves out spin–orbit coupling, which is strong on Rh, and can change or remove the moments, and with them the order and any gap."]}, "run_times": {"this_property": ["r²SCAN single point with electric field gradients, 2 runs (28 atoms, spin-polarised): 69 s (245 k-points) and 92 s (360 k-points) on 16 vCPUs (AMD EPYC)."]}}